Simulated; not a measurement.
{"formula": "Sr3LaY3Te8", "space_group": "R-3m", "property": "band gap", "method": {"name": "HSE06, without phonons or spin–orbit coupling, but for the values that name the coupling", "program": "dft", "known_error": "In our tests HSE06 closed several narrow gaps, of up to 0.3 eV, and an optical one of 0.75 eV. A zero can also be false where the real crystal has a lower symmetry."}, "notes": ["The calculation keeps the crystal's symmetry, so it could miss a gap that needs orbitals or charges to order, or atoms to pair."], "values": {"band_gap_eV": 0.0, "band_gap_with_spin_orbit_eV": 0.0}, "structure": {"cell": {"a": 8.9, "c": 22.595}, "sites": [["Sr", "9d", 0.5, 0, 0.5], ["La", "3a", 0, 0, 0], ["Y", "9e", 0.5, 0, 0], ["Te", "6c", 0, 0, 0.256], ["Te", "18h", 0.1587, 0.8413, 0.5867]], "relaxed_in": "r²SCAN+rVV10", "starting_structure": "a calculated one from the Alexandria database"}, "ground_state": {"method": "r²SCAN+rVV10", "program": "dft", "energy_above_hull_meV_per_atom": 41, "band_gap_eV": 0.0, "band_gap_with_spin_orbit_eV": 0.0, "magnetic_order": "none"}, "notes_on_the_results": {"notes": ["When HSE06 is made self-consistent with spin–orbit coupling, there is still no gap.", "The remaining notes are on the crystal's structure and ground state.", "The ground state's Fermi level lies about 0.8 eV above a gap of about 1.1 eV, with 2 electrons between them for every 15 atoms."]}, "run_times": {"this_property": ["HSE06 single point with band energies (15 atoms, 3×3×3 k-mesh, bands at 5 k-points): 61 s on 16 vCPUs (Intel Xeon).", "r²SCAN+SOC single point with band energies (15 atoms, 4×4×4 k-mesh, with a search for the band edges over many further k-points): 40 s on 16 vCPUs (Intel Xeon).", "HSE06+SOC single point with band energies (15 atoms, 3×3×3 k-mesh, bands at 3 k-points): 17 min on 16 vCPUs (Intel Xeon).", "r²SCAN single point (15 atoms, 25 k-points): 6 s on 4 vCPUs (AMD EPYC).", "r²SCAN single point (15 atoms, 6×6×6 k-mesh): 20 s on 16 vCPUs (Intel Xeon).", "r²SCAN single point with band energies (15 atoms, 108 k-points, bands at 60 k-points): 29 s on 16 vCPUs (Intel Xeon).", "Together these used 5.1 vCPU-hours."]}}